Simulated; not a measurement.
{"formula": "Pr3NbO4Cl6", "space_group": "P6_3/m", "property": "refractive index and optical absorption", "method": {"name": "r²SCAN by independent particles, moved to HSE06's gap, without excitons, local fields, phonons or spin–orbit coupling", "program": "our DFT code"}, "notes": ["The 4f electrons of Pr are held in the core, so every transition from or to them is missing, and the real crystal can absorb light below these onsets.", "The onsets share the error of HSE06's gap. In our tests on 35 oxides of early transition metals to which it gave over 4 eV, HSE06's gap was always wider than the measured one, mostly an edge of absorption, by 1.0 eV on average.", "Coordinates of k are in the reciprocal axes of the conventional cell.", "The remaining notes are on the crystal's structure and ground state.", "Pr is calculated as trivalent, with its 4f electrons held in the core, so their moment and levels are left out. Its PAW file is pslibrary's, regenerated with an added f projector that was set by agreement with VASP.", "Pr's filled 4f level can really lie above the anions' bands, and narrow the gap greatly.", "The gap in r²SCAN is usually too narrow, unless a real 4f level lies inside it."], "values": {"refractive_index_at_long_wavelengths": 1.98, "electronic_permittivity": 3.93, "refractive_index_at_589_nm": 2.02, "refractive_index_at_589_nm_by_polarisation": {"across c": 2.0, "along c": 2.06}, "birefringence_at_long_wavelengths": 0.056, "birefringence_at_589_nm": 0.063, "abbe_number": 34, "onset_of_direct_absorption_at_1_per_μm_eV": 4.81, "onset_above_band_gap_eV": 0.32, "onset_of_direct_absorption_at_10_per_μm_eV": 5.27, "direct_absorption_at_589_nm_per_μm": 0, "efficiency_of_an_ideal_solar_cell_0.5_μm_thick_by_direct_absorption_percent": 0.0}, "structure": {"cell": {"a": 12.829, "c": 3.978}, "sites": [["Pr", "6h", 0.3966, 0.115, 0.25], ["Nb", "2c", "1/3", "2/3", 0.25], ["O", "2d", "2/3", "1/3", 0.25], ["O", "6h", 0.2012, 0.6925, 0.25], ["Cl", "6h", 0.1018, 0.2479, 0.25], ["Cl", "6h", 0.4445, 0.3734, 0.25]], "relaxed_in": "r²SCAN", "starting_structure": "a calculated one from the Materials Project"}, "ground_state": {"method": "r²SCAN", "program": "our DFT code", "energy_above_hull_meV_per_atom": 9, "magnetic_order_without_4f_moments": "none"}, "notes_on_the_results": {"notes": ["Every transition is moved up by 0.90 eV, which makes the least direct gap 4.50 eV, as in HSE06. That is also its band gap, to within 0.02 eV.", "The transition across r²SCAN's least direct gap, at a point near k = (0.43, 0.14, 0), is forbidden or nearly so: its Kane energy 2|p|²/m is under 0.01 eV. The first transition at that point whose mean Kane energy is 1 eV or more lies 0.74 eV higher.", "Direct absorption that is under 1 per μm, but can still matter in a thick piece, begins at the least direct gap of 4.50 eV.", "Some polarisation reaches 1 per μm at 4.60 eV, and at 4.83 eV all of them do, a spread of 0.23 eV. By axis, it is first reached at 4.83 eV across c and 4.60 eV along c. In between, the strongest absorption falls back to 0.87 per μm, at 4.75 eV.", "Up to 11 eV, the mean ε₂, smoothed, has peaks of 1.5 at 5.6 eV and 6.9 at 8.1 eV."], "on_the_method": {"known_error": "We have no test with 4f electrons held in the core, and in our tests on 54 other crystals with direct gaps over 1.2 eV, it missed the refractive index measured below the gap by 3% on average."}}, "run_times": {"this_property": ["Our DFT code, HSE06 single point with band energies (28 atoms, 20 k-points, bands at 5 k-points): 5.5 min on 16 vCPUs (AMD EPYC).", "Our DFT code, r²SCAN single point with independent-particle optics, 2 runs (28 atoms, 63 k-points): 57 s (1 k-point for the optics, 97 empty bands) and 18 min (149 empty bands) on 4 vCPUs (AMD EPYC).", "Together these used 2.7 vCPU-hours."]}}